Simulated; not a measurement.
{"formula": "Ta4ZnB", "space_group": "P4/mcc", "property": "Bader charges", "method": {"name": "r²SCAN, with Bader's analysis of the density", "program": "our DFT code", "known_error": "In our tests on over 100 crystals, our DFT code's and VASP's mean charges of an element differed by 0.01 e in the median, and by about 0.3 e at most, in perchlorates, where our DFT code's match a calculation with all the electrons."}, "notes": ["A Bader charge is not an oxidation state: in a salt it's usually smaller, and in an alloy it also counts how the atoms share the space.", "Our own script averages the atoms' charges, and gives any maximum of the density on a bond between two like atoms of a non-metal or metalloid to those atoms.", "Electrons between the atoms, as in an electride, count as an atom's unless the density has a maximum there.", "The values leave out spin–orbit coupling."], "structure": {"cell": {"a": 6.029, "c": 4.967}, "sites": [["Ta", "8m", 0.1816, 0.3613, 0], ["Zn", "2a", 0, 0, 0.25], ["B", "2c", 0.5, 0.5, 0.25]], "relaxed_in": "r²SCAN", "starting_structure": "a calculated one from the Alexandria database"}, "values": {"mean_charges_e": {"Ta": 0.61, "Zn": -0.89, "B": -1.56}, "mean_basin_volumes_Å3": {"Ta": 16.0, "Zn": 15.0, "B": 11.2}}, "ground_state": {"method": "r²SCAN", "program": "our DFT code", "energy_above_hull_meV_per_atom": 10, "magnetic_order": "none"}, "run_times": {"this_property": ["Our DFT code, r²SCAN single point with Bader charges (12 atoms, 448 k-points): 74 s on 4 vCPUs (AMD EPYC)."]}}